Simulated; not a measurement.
{"formula": "RbBe2ScCl8", "space_group": "R-3", "property": "electric field gradients and quadrupole couplings", "method": {"name": "r²SCAN+rVV10", "program": "dft", "known_error": "In our tests on 74 crystals, 83 quadrupole couplings of various elements lay typically 10% from the measured ones, and within 25% four times in five, though small ones can be far off."}, "notes": ["The gradients are for atoms at rest. Vzz is the tensor's principal value of largest size. A coupling is the size of eQVzz/h, for the isotope's tabulated quadrupole moment Q (Stone, IAEA, INDC(NDS)-0833, 2021). A site's number counts its element's sites in the structure's order.", "The remaining notes are on the crystal's structure and ground state.", "The gap of a halide in r²SCAN+rVV10 is typically 25 to 35% too narrow, by our tests."], "structure": {"cell": {"a": 6.022, "c": 26.455}, "sites": [["Rb", "3a", 0, 0, 0], ["Be", "6c", 0, 0, 0.2487], ["Sc", "3b", 0, 0, 0.5], ["Cl", "6c", 0, 0, 0.3216], ["Cl", "18f", 0.009, 0.3461, 0.8884]], "relaxed_in": "r²SCAN+rVV10", "starting_structure": "a calculated one from the Alexandria database"}, "values": {"sites": {"Rb": {"Vzz_1e21_V_per_m2": 3.16, "asymmetry": 0.0, "isotope": "87Rb", "quadrupole_coupling_size_MHz": 10.2, "highest_NQR_line_MHz": 5.1}, "Be": {"Vzz_1e21_V_per_m2": -0.37, "asymmetry": 0.0, "isotope": "9Be", "quadrupole_coupling_size_MHz": 0.474, "highest_NQR_line_MHz": 0.237}, "Sc": {"Vzz_1e21_V_per_m2": -0.35, "asymmetry": 0.0, "isotope": "45Sc", "quadrupole_coupling_size_MHz": 1.86, "highest_NQR_line_MHz": 0.398}, "Cl1": {"Vzz_1e21_V_per_m2": 9.66, "asymmetry": 0.0, "Vzz_axis": "along c (towards a neighbouring Be)", "isotope": "35Cl", "quadrupole_coupling_size_MHz": 19.1, "highest_NQR_line_MHz": 9.55}, "Cl2": {"Vzz_1e21_V_per_m2": 10.1, "asymmetry": 0.62, "Vzz_axis": "at 20° to its shortest bond (to Be)", "isotope": "35Cl", "quadrupole_coupling_size_MHz": 20.0, "highest_NQR_line_MHz": 10.6}}}, "ground_state": {"method": "r²SCAN+rVV10", "program": "dft", "energy_above_hull_meV_per_atom": 31, "magnetic_order": "none"}, "notes_on_the_results": {"notes": ["By Löwdin's projections, Cl1's p orbital along the axis of Vzz holds 1.70 electrons, and the two across it 1.89 each on average; Cl2's p orbital along the axis of Vzz holds 1.68 electrons, and the two across it 1.87 each on average. These counts move charge from anions to cations, so they compare only between sites with like neighbours, and to about 0.03 electron. In our tests an imbalance of under 0.2 electron followed the gradient poorly."]}, "run_times": {"this_property": ["r²SCAN+rVV10 single point with electric field gradients (12 atoms, 196 k-points): 11 s on 16 vCPUs (Intel Xeon).", "r²SCAN+rVV10 single point (12 atoms, 196 k-points): 11 s on 16 vCPUs (Intel Xeon).", "Together these used 5.9 vCPU-minutes."]}}